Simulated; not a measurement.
{"formula": "AgMgPt2O6", "space_group": "Cmmm", "property": "orbital make-up of the electronic states", "method": {"name": "r²SCAN, with Löwdin's projections of the states", "program": "our DFT code", "known_error": "In our tests on 61 crystals, our DFT code and VASP agreed within 0.05 eV on a centre and 1 point on a share nine times in ten, but another choice of orbitals often changes a share by 10 to 60% of itself, and typically moves a centre by 0.1 eV, or by 0.3 for an early metal's d and 0.7 for a metal's p."}, "notes": ["Our DFT code projects the states on free atoms' orbitals, made orthogonal by Löwdin's method, and our own script averages over energy, so counts and shares are approximate.", "A shell's centre is the mean energy of the middle 80% of its filled states, over all its element's atoms, and its marks are the means around their 10% and 90% points. Its count includes its share of the bonds, so a formally empty shell has one too.", "What a shell has below the lowest energy that is counted, as in the 2s bands of N, O and F, is left out, so its count can be short.", "Energies are from the valence-band top, and states are counted down to −12 eV. A shell may have gaps between its marks, so its centre is a mean and needn't be a level. Weight in a distant band can pull a mark far out, and the centre too.", "The shares of the highest filled and the lowest empty state are means over any states that are degenerate with them. Those within 0.3 eV can differ, since a flatter band nearby can outweigh that state.", "The rest of the states lies in shells that aren't named, such as most elements' outer s, or in no orbital, as between the atoms. Most metals' empty p shells aren't projected on, so their neighbours' counts and shares take in part of that weight.", "These states are calculated without spin–orbit coupling, which would split Pt 5d.", "The remaining notes are on the crystal's structure and ground state.", "r²SCAN can choose the wrong magnetic order, or give one to a crystal that really has none."], "caution": "The crystal's structure or ground state is in some doubt; see the notes after the results.", "values": {"filled_shells": {"Ag 4d": {"electrons_per_atom": 9.4, "centre_eV": -4.53, "lower_mark_eV": -7.1, "upper_mark_eV": -2.5}, "Pt 5d": {"electrons_per_atom": 7.6, "centre_eV": -4.45, "lower_mark_eV": -7.9, "upper_mark_eV": -1.6}, "O 2p": {"electrons_per_atom": 5.0, "centre_eV": -4.63, "lower_mark_eV": -7.8, "upper_mark_eV": -1.7}}, "shares_within_0.3_eV_of_the_valence_band_top_percent": {"O 2p": 53, "Ag 4d": 27, "Pt 5d": 15, "the rest": 5}, "shares_within_0.3_eV_of_the_conduction_band_bottom_percent": {"O 2p": 47, "Ag 4d": 32, "Pt 5d": 14, "the rest": 7}, "shares_of_the_highest_filled_state_percent": {"O 2p": 50, "Pt 5d": 26, "Ag 4d": 20, "the rest": 5}, "shares_of_the_lowest_empty_state_percent": {"O 2p": 44, "Ag 4d": 32, "Pt 5d": 15, "the rest": 8}}, "structure": {"cell": {"a": 7.218, "b": 10.057, "c": 3.171}, "sites": [["Ag", "2a", 0, 0, 0], ["Mg", "2b", 0.5, 0, 0], ["Pt", "4f", 0.25, 0.25, 0.5], ["O", "4j", 0, 0.3477, 0.5], ["O", "8p", 0.2221, 0.1292, 0]], "relaxed_in": "r²SCAN", "starting_structure": "a calculated one, made by putting other elements into a structure from the Materials Project or the Crystallography Open Database and relaxing it with the learned potential PET-OMat"}, "ground_state": {"method": "r²SCAN", "program": "our DFT code", "energy_above_hull_meV_per_atom": 40, "magnetic_order": "antiferromagnetic"}, "notes_on_the_results": {"notes": ["The remaining notes are on the crystal's structure and ground state.", "Without a U, the gap in r²SCAN of a compound with moments on an open d shell can be several times too narrow."]}, "run_times": {"this_property": ["Our DFT code, r²SCAN single point with density of states (20 atoms, 6×6×6 k-mesh, 12×12×12 k-mesh for the density of states, spin-polarised): 1.9 min on 16 vCPUs (AMD EPYC)."]}}